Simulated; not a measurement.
{"formula": "MgCd4S5", "space_group": "R3m", "property": "effective masses", "method": {"name": "r²SCAN+rVV10 without spin–orbit coupling or phonons, as the bare bands' conductivity masses, averaged over each edge's carriers at 300 K", "program": "The DFT code and BoltzTraP2 26.3.1", "known_error": "In our tests against HSE06 with spin–orbit coupling, r²SCAN's mean masses were 8% off for the electrons of 12 semiconductors and 13% off for the holes of nine, which were mostly too light."}, "notes": ["A carrier's mass is the harmonic mean over directions.", "The distance to the next band is the least at one k-point, among the states within 0.1 eV of the edge.", "Spin–orbit coupling splits a degenerate valence top, and can make the holes' density-of-states mass lighter.", "The remaining notes are on the crystal's structure and ground state.", "The gap in r²SCAN+rVV10 is typically 20 to 30% too narrow, by our tests."], "structure": {"cell": {"a": 4.108, "c": 50.327}, "sites": [["Mg", "3a", 0, 0, 0], ["Cd", "3a", 0, 0, 0.2], ["Cd", "3a", 0, 0, 0.398], ["Cd", "3a", 0, 0, 0.6008], ["Cd", "3a", 0, 0, 0.7991], ["S", "3a", 0, 0, 0.1497], ["S", "3a", 0, 0, 0.3476], ["S", "3a", 0, 0, 0.5506], ["S", "3a", 0, 0, 0.7488], ["S", "3a", 0, 0, 0.9516]], "relaxed_in": "r²SCAN+rVV10", "starting_structure": "a calculated one from the Alexandria database"}, "values": {"electron_mass_mₑ": 0.19, "electron_masses_by_direction_mₑ": {"in the ab plane": 0.19, "along c": 0.21}, "electron_density_of_states_mass_mₑ": 0.19, "effective_density_of_conduction_states_at_300_K_per_cm3": 2e+18, "conduction_bottom_at": "Γ", "distance_to_the_next_conduction_band_eV": 0.97, "hole_mass_mₑ": 1.2, "hole_masses_by_direction_mₑ": {"in the ab plane": 0.85, "along c": 21}, "hole_density_of_states_mass_mₑ": 2.3, "effective_density_of_valence_states_at_300_K_per_cm3": 8.5e+19, "valence_top_at": "Γ", "distance_to_the_next_valence_band_eV": 0.0}, "ground_state": {"method": "r²SCAN+rVV10", "program": "dft", "energy_above_hull_meV_per_atom": 16, "magnetic_order": "none"}, "notes_on_the_results": {"notes": ["Two bands meet at the valence top."]}, "run_times": {"this_property": ["r²SCAN+rVV10 single point with band energies (10 atoms, 49 k-points, bands at 28 k-points): 19 s on 4 vCPUs (AMD EPYC).", "r²SCAN+rVV10 single point with band energies, 5 runs (10 atoms, 49 k-points): from 18 s to 50 s (both of those: bands at 320 k-points) on 16 vCPUs, summing to 2.2 min.", "BoltzTraP2, band interpolation and Boltzmann transport (10 atoms, 8 bands, 348 irreducible k-points): 13 s on 4 vCPUs (AMD EPYC).", "Together these used 37 vCPU-minutes."]}}